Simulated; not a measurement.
{"material": "Bi₂Te₃ on MoSSe", "family": "stacked monolayers of unlike semiconductors", "design": {"first": "MoSSe", "second": "Bi2Te3"}, "what": "The band offsets of one monolayer on another. The barrier for an electron is the second sheet's conduction edge less the first's, and for a hole the first's valence edge less the second's. Where a sheet's two faces are of different elements, the one named last faces the other sheet. A polar sheet's free structure may be given either way up. No sheet's stability was tested. Structures are Cartesian, in Å.", "method": "The programs are VASP 6.6.1 (our patched build r9) and our DFT code, both without spin polarisation. Each free sheet is relaxed in r²SCAN+rVV10 in VASP, within its structure type, after a rough relaxation in PBEsol. Its band edges against the vacuum are from HSE06 in VASP, plus a shift by spin–orbit coupling. Its r²SCAN edges, which are given for comparison, are also VASP's, without the coupling. For MoSSe, the spin–orbit shift is from r²SCAN in VASP. The rise in the vacuum level across MoSSe is from HSE06 in VASP, without the coupling. For Bi₂Te₃, the spin–orbit shift is the difference between HSE06's bands with and without the coupling, in our DFT code. That sheet's bands are then interpolated onto a finer k-mesh, with the help of r²SCAN's bands with the coupling, also from our DFT code. A slightly strained common cell gives the spacing, the binding and the dipole that joining makes, which is added to the offsets. The stack is relaxed in r²SCAN+rVV10 in VASP, with no dipole correction. Its binding and dipole are from single points in r²SCAN+rVV10 in our DFT code, with a dipole correction and without spin–orbit coupling. The common cell stands for a twisted or incommensurate stack, on which the spacing and binding depend. The sheets' mixing of states and screening of each other are left out, as are excitons, and an alloy is one ordered cell. The check against measurements used only VASP, with spin–orbit shifts from r²SCAN, so the steps in our DFT code are untested against measurement.", "check_against_measurements": {"summary": "No barrier for electrons was scored against a measurement in this family. Five between dichalcogenides of Mo, W or Pt were missed by 0.07 eV on average (Baranowski 2017, Li 2021, Catanzaro 2023, Zhao 2024, Zhang 2025). The one that was found for another sheet, from MoS₂ into BN, is converted from two measurements for holes that disagree (Xing 2020, Huberich 2026), and the calculation is 1.3 eV under their mean. The barrier for holes failed its check, mostly through doubtful measurements that it missed by up to 2.8 eV, as from WSe₂ into SnS₂ (Zribi 2019). It was 0.4 to 0.5 eV too small into BN from three dichalcogenides (Ulstrup 2019, Sushko 2020, Magorrian 2022), and 0.4 too large from MoSe₂ into PbI₂ (Xiao 2020). From WS₂ into GaS it is 0.97 eV, against 0.58 for stoichiometric GaS and 0.92 for a sulphur-poor film (Lu 2021). The least change below is a guess from those misses. No binding energy was checked.", "properties": {"barrier for electrons": {"bar": "unchecked", "least_change_taken_as_resolved": "0.6 eV"}}, "failed": {"barrier for holes": "an error in a change of 1.12 eV, against a bar of 0.35 and 1.07 for predicting no change, mostly through three doubtful measurements among nine"}}, "caution": "Some of these results are doubtful; see the notes after them.", "first": {"name": "MoSSe", "formula": "MoSeS", "structure_type": "trigonal prisms, like MoS₂", "edges_against_the_facing_vacuum_eV": {"r2SCAN": {"valence": -5.475, "conduction": -3.816}, "HSE06": {"valence": -5.696, "conduction": -3.662}, "HSE06_with_spin_orbit_shift": {"valence": -5.606, "conduction": -3.668}}, "edges_in_this_cell's_zone": ["K", "K"], "gap_eV": 1.938, "least_direct_gap_eV": 1.938, "vacuum_rise_from_far_to_facing_side_eV": -0.748, "before_relaxing": {"symbols": ["S", "Mo", "Se"], "cell": [[3.1571, 0.0, 0.0], [-1.57855, 2.734129, 0.0], [0.0, 0.0, 17.374148]], "positions": [[-0.0, 1.822753, 7.0], [0.0, 0.0, 8.576602], [-0.0, 1.822753, 10.374148]]}, "relaxed": {"symbols": ["S", "Mo", "Se"], "cell": [[3.239897, 0.0, 0.0], [-1.619949, 2.805833, 0.0], [0.0, 0.0, 17.215508]], "positions": [[-0.0, 1.870555, 7.0], [-0.0, 0.0, 8.522285], [-0.0, 1.870555, 10.215508]]}}, "second": {"name": "Bi2Te3", "formula": "Bi2Te3", "structure_type": "five planes, like Bi₂Te₃", "edges_against_the_facing_vacuum_eV": {"r2SCAN": {"valence": -5.629, "conduction": -4.309}, "HSE06": {"valence": -5.79, "conduction": -4.307}, "HSE06_with_spin_orbit_shift": {"valence": -5.586, "conduction": -5.146}}, "edges_in_this_cell's_zone": ["0.28 Å⁻¹ from Γ", "Γ"], "gap_eV": 0.439, "least_direct_gap_eV": 0.609, "vacuum_rise_from_far_to_facing_side_eV": -0.0, "before_relaxing": {"symbols": ["Te", "Bi", "Te", "Bi", "Te"], "cell": [[4.5, 0.0, 0.0], [-2.25, 3.897114, 0.0], [0.0, 0.0, 20.0]], "positions": [[0.0, 0.0, 7.0], [0.0, 2.598076, 8.5], [2.25, 1.299038, 10.0], [0.0, 0.0, 11.5], [0.0, 2.598076, 13.0]]}, "relaxed": {"symbols": ["Te", "Bi", "Te", "Bi", "Te"], "cell": [[4.37051, 0.0, 0.0], [-2.185255, 3.784972, 0.0], [0.0, 0.0, 21.554565]], "positions": [[0.0, 0.0, 7.0], [-0.0, 2.523315, 8.7212], [2.185255, 1.261657, 10.777283], [-0.0, 0.0, 12.833365], [0.0, 2.523315, 14.554565]]}}, "alignment": "type I, with both carriers lowest in Bi₂Te₃", "barriers_from_first_into_second_eV": {"electron": -1.484, "hole": -0.015}, "stack": {"principal_strains": [[0.0099, 0.0099], [-0.0096, -0.0096]], "spacing_A": 3.592, "rigid_binding_meV_per_A2": 15.15, "rise_of_second_sheet_by_the_dipole_eV": -0.006, "before_relaxing": {"symbols": ["S", "Mo", "Se", "S", "Mo", "Se", "S", "Mo", "Se", "S", "Mo", "Se", "S", "Mo", "Se", "S", "Mo", "Se", "S", "Mo", "Se", "Te", "Bi", "Te", "Bi", "Te", "Te", "Bi", "Te", "Bi", "Te", "Te", "Bi", "Te", "Bi", "Te", "Te", "Bi", "Te", "Bi", "Te"], "cell": [[8.656903, 0.0, 0.0], [-4.32845, 7.497098, 0.0], [0.0, 0.0, 28.199073]], "positions": [[3.710102, 0.71401, 7.0], [5.565152, 1.071014, 8.522285], [3.710102, 0.71401, 10.215508], [3.091752, 3.927052, 7.0], [4.946802, 4.284056, 8.522285], [3.091752, 3.927052, 10.215508], [0.618351, 1.785024, 7.0], [2.473401, 2.142028, 8.522285], [0.618351, 1.785024, 10.215508], [2.473402, 7.140094, 7.0], [0.0, 0.0, 8.522285], [2.473402, 7.140094, 10.215508], [1e-06, 4.998066, 7.0], [1.855051, 5.35507, 8.522285], [1e-06, 4.998066, 10.215508], [6.183503, 2.856038, 7.0], [-0.61835, 3.213042, 8.522285], [6.183503, 2.856038, 10.215508], [-3.09175, 6.06908, 7.0], [-1.236699, 6.426084, 8.522285], [-3.09175, 6.06908, 10.215508], [-1.854225, 3.918549, 21.199073], [0.310001, 2.669033, 19.477873], [6.802677, 1.419517, 17.42179], [-1.854225, 3.918549, 15.365708], [0.310001, 2.669033, 13.644508], [2.474226, 3.918549, 21.199073], [4.638452, 2.669033, 19.477873], [2.474226, 1.419517, 17.42179], [2.474226, 3.918549, 15.365708], [4.638452, 2.669033, 13.644508], [0.31, 0.17, 21.199073], [-1.854224, 6.417582, 19.477873], [4.638452, 5.168066, 17.42179], [0.31, 0.17, 15.365708], [-1.854224, 6.417582, 13.644508], [4.638451, 0.17, 21.199073], [2.474227, 6.417582, 19.477873], [0.31, 5.168066, 17.42179], [4.638451, 0.17, 15.365708], [2.474227, 6.417582, 13.644508]]}, "relaxed": {"symbols": ["S", "Mo", "Se", "S", "Mo", "Se", "S", "Mo", "Se", "S", "Mo", "Se", "S", "Mo", "Se", "S", "Mo", "Se", "S", "Mo", "Se", "Te", "Bi", "Te", "Bi", "Te", "Te", "Bi", "Te", "Bi", "Te", "Te", "Bi", "Te", "Bi", "Te", "Te", "Bi", "Te", "Bi", "Te"], "cell": [[8.656903, 0.0, 0.0], [-4.32845, 7.497098, 0.0], [0.0, 0.0, 28.387609]], "positions": [[3.708545, 0.714645, 7.005697], [5.563314, 1.073738, 8.515164], [3.710038, 0.713203, 10.206478], [3.093321, 3.926846, 7.006256], [4.946305, 4.282246, 8.518954], [3.089266, 3.929263, 10.206669], [0.620684, 1.784763, 7.001271], [2.475494, 2.142177, 8.518134], [0.620621, 1.776796, 10.191403], [2.472273, 7.141185, 7.0], [0.000384, -0.001498, 8.508913], [2.473883, 7.147622, 10.188024], [-0.000261, 4.999084, 7.004706], [1.854199, 5.355428, 8.517408], [0.001044, 4.998406, 10.208731], [6.183542, 2.856627, 7.004302], [-0.616109, 3.213621, 8.516879], [6.190277, 2.856031, 10.202447], [-3.091406, 6.06665, 7.0031], [-1.23729, 6.425455, 8.520618], [-3.099, 6.067243, 10.198317], [-1.854513, 3.917741, 21.387102], [0.308867, 2.668785, 19.650676], [6.804364, 1.420385, 17.588076], [-1.853182, 3.918778, 15.5341], [0.305577, 2.677843, 13.794359], [2.4745, 3.918531, 21.387028], [4.638324, 2.669017, 19.652237], [2.473853, 1.416737, 17.588708], [2.47474, 3.919487, 15.536676], [4.634947, 2.668981, 13.786451], [0.30957, 0.169929, 21.387609], [-1.854259, 6.418391, 19.649933], [4.637158, 5.169594, 17.588598], [0.311088, 0.169708, 15.536148], [-1.84626, 6.42001, 13.788938], [4.638206, 0.170321, 21.387135], [2.474729, 6.417284, 19.650835], [0.308906, 5.168329, 17.589275], [4.635814, 0.169774, 15.535044], [2.473693, 6.406688, 13.797961]]}}, "notes_on_the_results": {"warnings": ["One barrier is too near zero for this method to settle the type of alignment."]}, "run_times": ["HSE06 bands of a free sheet in our DFT code, on 12×12 k-points (5 atoms): 51 s on 16 vCPUs (AMD EPYC).", "HSE06 bands of a free sheet with spin–orbit coupling in our DFT code, on 12×12 k-points (5 atoms): 3,155 s on 16 vCPUs (Intel Xeon).", "r²SCAN bands of a free sheet with spin–orbit coupling in our DFT code, on 24×24 k-points (5 atoms): 75 s on 16 vCPUs (Intel Xeon).", "single point in r²SCAN+rVV10, in our DFT code, 3 runs (20 to 41 atoms): 21 to 66 s each on 8 vCPUs (AMD EPYC, Intel Xeon)."]}